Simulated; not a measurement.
{"series": "Core levels after adsorption of compounds of Al on bare Ge(100), with buckled dimers (p(2×2))", "what_changes": "the ligands", "about": "These values are gathered from the members' own records, and the series may have further members that aren't given here. A pair of members is compared in the methods that have both. The methods disagree on it if two put it in opposite orders, each by more than any stated margin, and it's otherwise too close to tell if one is within that margin. Signs are counted likewise. A percentage is null where the mean size is within the margin. Agreement between methods doesn't show that they're right.", "quantities": [{"quantity": "Al 2p3/2 binding energy from the clean face's vacuum level, in eV", "methods_and_checks": ["Plane-wave PAW DFT in VASP 6.6.1, as the difference of total energies with and without a core hole, corrected on a surface for the hole's periodic images. Each functional takes the same structure, which r²SCAN+rVV10 in our DFT code relaxed, mostly from a learned potential's proposal. Each element's binding energies are tied to one measured line, so the functionals' agreement on their size shows little, and it's their changes between members that test them. The runs have a frozen core, and on our test molecules r²SCAN's 2p shifts of Al, Si, P and S were on average 6 to 7% larger than all-electron PySCF's, by up to 0.6 eV, and some metals' were off by as large a share or more. A small shift whose initial- and final-state parts nearly cancel can be off by a larger one. A member with unlike atoms of an element gives the sort that its note names. Unless the quantity names an element, that atom can be of another element from one member to the next, as the one that binds comes first. Outside metals each face has its own zero, its vacuum level, so a change of binding energy between faces includes that of their potentials, and spectra wouldn't show it as it stands. Members can differ in their site and coverage, and their own records have the known errors."], "members": [{"member": "AlCl3", "note": "2p3/2 of Al in AlCl3, bonded to 3 Cl, and to Ge of the surface; its sort is unchecked against measurements", "r²SCAN": 79.1, "HSE06": 79.04, "PBEsol": 78.87}, {"member": "AlMe2Cl", "note": "2p3/2 of Al in AlMe2Cl, bonded to 2 C and Cl, and to Ge of the surface; its sort is unchecked against measurements", "r²SCAN": 77.68, "HSE06": 77.6, "PBEsol": 77.58}, {"member": "AlMe3", "note": "2p3/2 of Al in AlMe3, bonded to 3 C, and to 2 Ge of the surface; its sort is unchecked against measurements", "r²SCAN": 78.4, "HSE06": 78.36, "PBEsol": 78.23}, {"member": "AlMe2(OiPr)", "note": "2p3/2 of Al in AlMe2(OiPr), bonded to O and 2 C, and to Ge of the surface; its sort is unchecked against measurements", "r²SCAN": 77.61, "HSE06": 77.5, "PBEsol": 77.5}, {"member": "AlEt3", "note": "2p3/2 of Al in AlEt3, bonded to 3 C, and to Ge of the surface; its sort is unchecked against measurements", "r²SCAN": 76.36, "HSE06": 76.23, "PBEsol": 76.34}], "agreement": {"margin": 0.1, "all methods": {"on_each_member's_sign": {"agree": 5, "disagree": 0}, "on_each_pair's_order": {"agree": 9, "disagree": 0, "too_close_to_tell": 1}}, "HSE06 against r²SCAN": {"on_each_member's_sign": {"agree": 5, "disagree": 0}, "on_each_pair's_order": {"agree": 9, "disagree": 0, "too_close_to_tell": 1}, "mean_difference": -0.084, "mean_absolute_difference_as_percent_of_the_mean_size": 0.1, "mean_absolute_difference_in_changes_between_members_as_percent_of_their_mean_size": 3.7}, "PBEsol against r²SCAN": {"on_each_member's_sign": {"agree": 5, "disagree": 0}, "on_each_pair's_order": {"agree": 9, "disagree": 0, "too_close_to_tell": 1}, "mean_difference": -0.126, "mean_absolute_difference_as_percent_of_the_mean_size": 0.2, "mean_absolute_difference_in_changes_between_members_as_percent_of_their_mean_size": 7.8}}}, {"quantity": "shift of the named atom's line from the free molecule's, in eV", "methods_and_checks": ["Plane-wave PAW DFT in VASP 6.6.1, as the difference of total energies with and without a core hole, corrected on a surface for the hole's periodic images. Each functional takes the same structure, which r²SCAN+rVV10 in our DFT code relaxed, mostly from a learned potential's proposal. Each element's binding energies are tied to one measured line, so the functionals' agreement on their size shows little, and it's their changes between members that test them. The runs have a frozen core, and on our test molecules r²SCAN's 2p shifts of Al, Si, P and S were on average 6 to 7% larger than all-electron PySCF's, by up to 0.6 eV, and some metals' were off by as large a share or more. A small shift whose initial- and final-state parts nearly cancel can be off by a larger one. A member with unlike atoms of an element gives the sort that its note names. Unless the quantity names an element, that atom can be of another element from one member to the next, as the one that binds comes first. Outside metals each face has its own zero, its vacuum level, so a change of binding energy between faces includes that of their potentials, and spectra wouldn't show it as it stands. Members can differ in their site and coverage, and their own records have the known errors."], "members": [{"member": "AlCl3", "note": "2p3/2 of Al in AlCl3, bonded to 3 Cl, and to Ge of the surface; counted from free AlCl3's Al bonded to 3 Cl; its sort is unchecked against measurements", "r²SCAN": -3.53, "HSE06": -3.6, "PBEsol": -3.54}, {"member": "AlMe2Cl", "note": "2p3/2 of Al in AlMe2Cl, bonded to 2 C and Cl, and to Ge of the surface; counted from free AlMe2Cl's Al bonded to 2 C and Cl; its sort is unchecked against measurements", "r²SCAN": -2.77, "HSE06": -2.83, "PBEsol": -2.78}, {"member": "AlMe3", "note": "2p3/2 of Al in AlMe3, bonded to 3 C, and to 2 Ge of the surface; counted from free AlMe3's Al bonded to 3 C; its sort is unchecked against measurements", "r²SCAN": -0.94, "HSE06": -0.94, "PBEsol": -1.08}, {"member": "AlMe2(OiPr)", "note": "2p3/2 of Al in AlMe2(OiPr), bonded to O and 2 C, and to Ge of the surface; counted from free AlMe2(OiPr)'s Al bonded to O and 2 C; its sort is unchecked against measurements", "r²SCAN": -1.83, "HSE06": -1.93, "PBEsol": -1.87}, {"member": "AlEt3", "note": "2p3/2 of Al in AlEt3, bonded to 3 C, and to Ge of the surface; counted from free AlEt3's Al bonded to 3 C; its sort is unchecked against measurements", "r²SCAN": -2.54, "HSE06": -2.64, "PBEsol": -2.54}], "agreement": {"margin": 0.1, "all methods": {"on_each_member's_sign": {"agree": 5, "disagree": 0}, "on_each_pair's_order": {"agree": 10, "disagree": 0}}, "HSE06 against r²SCAN": {"on_each_member's_sign": {"agree": 5, "disagree": 0}, "on_each_pair's_order": {"agree": 10, "disagree": 0}, "mean_difference": -0.066, "mean_absolute_difference_as_percent_of_the_mean_size": 2.8, "mean_absolute_difference_in_changes_between_members_as_percent_of_their_mean_size": 3.9}, "PBEsol against r²SCAN": {"on_each_member's_sign": {"agree": 5, "disagree": 0}, "on_each_pair's_order": {"agree": 10, "disagree": 0}, "mean_difference": -0.04, "mean_absolute_difference_as_percent_of_the_mean_size": 1.7, "mean_absolute_difference_in_changes_between_members_as_percent_of_their_mean_size": 5.1}}}, {"quantity": "Cl 2p3/2 binding energy from the clean face's vacuum level, in eV", "methods_and_checks": ["Plane-wave PAW DFT in VASP 6.6.1, as the difference of total energies with and without a core hole, corrected on a surface for the hole's periodic images. Each functional takes the same structure, which r²SCAN+rVV10 in our DFT code relaxed, mostly from a learned potential's proposal. Each element's binding energies are tied to one measured line, so the functionals' agreement on their size shows little, and it's their changes between members that test them. The runs have a frozen core, and on our test molecules r²SCAN's 2p shifts of Al, Si, P and S were on average 6 to 7% larger than all-electron PySCF's, by up to 0.6 eV, and some metals' were off by as large a share or more. A small shift whose initial- and final-state parts nearly cancel can be off by a larger one. A member with unlike atoms of an element gives the sort that its note names. Unless the quantity names an element, that atom can be of another element from one member to the next, as the one that binds comes first. Outside metals each face has its own zero, its vacuum level, so a change of binding energy between faces includes that of their potentials, and spectra wouldn't show it as it stands. Members can differ in their site and coverage, and their own records have the known errors."], "members": [{"member": "AlCl3", "note": "2p3/2 of Cl in AlCl3, bonded to Al, and to Ge of the surface; its sort is unchecked against measurements", "r²SCAN": 204.0, "HSE06": 203.95, "PBEsol": 203.94}, {"member": "AlMe2Cl", "note": "2p3/2 of Cl in AlMe2Cl, bonded to Al, and to Ge of the surface; its sort is unchecked against measurements", "r²SCAN": 203.83, "HSE06": 203.77, "PBEsol": 203.78}], "agreement": {"margin": 0.1, "all methods": {"on_each_member's_sign": {"agree": 2, "disagree": 0}, "on_each_pair's_order": {"agree": 1, "disagree": 0}}, "HSE06 against r²SCAN": {"on_each_member's_sign": {"agree": 2, "disagree": 0}, "on_each_pair's_order": {"agree": 1, "disagree": 0}, "mean_difference": -0.055, "mean_absolute_difference_as_percent_of_the_mean_size": 0.0, "mean_absolute_difference_in_changes_between_members_as_percent_of_their_mean_size": 5.9}, "PBEsol against r²SCAN": {"on_each_member's_sign": {"agree": 2, "disagree": 0}, "on_each_pair's_order": {"agree": 1, "disagree": 0}, "mean_difference": -0.055, "mean_absolute_difference_as_percent_of_the_mean_size": 0.0, "mean_absolute_difference_in_changes_between_members_as_percent_of_their_mean_size": 5.9}}}, {"quantity": "shift from the substrate's own line, of a surface atom that the species has changed, in eV", "methods_and_checks": ["Plane-wave PAW DFT in VASP 6.6.1, as the difference of total energies with and without a core hole, corrected on a surface for the hole's periodic images. Each functional takes the same structure, which r²SCAN+rVV10 in our DFT code relaxed, mostly from a learned potential's proposal. Each element's binding energies are tied to one measured line, so the functionals' agreement on their size shows little, and it's their changes between members that test them. The runs have a frozen core, and on our test molecules r²SCAN's 2p shifts of Al, Si, P and S were on average 6 to 7% larger than all-electron PySCF's, by up to 0.6 eV, and some metals' were off by as large a share or more. A small shift whose initial- and final-state parts nearly cancel can be off by a larger one. A member with unlike atoms of an element gives the sort that its note names. Unless the quantity names an element, that atom can be of another element from one member to the next, as the one that binds comes first. Outside metals each face has its own zero, its vacuum level, so a change of binding energy between faces includes that of their potentials, and spectra wouldn't show it as it stands. Members can differ in their site and coverage, and their own records have the known errors."], "members": [{"member": "AlCl3", "note": "3d5/2 of surface Ge bonded to 3 Ge, and to Cl of the species; its sort is unchecked against measurements", "r²SCAN": 0.39, "HSE06": 0.46, "PBEsol": 0.34}, {"member": "AlMe2Cl", "note": "3d5/2 of surface Ge bonded to 3 Ge, and to Cl of the species; its sort is unchecked against measurements", "r²SCAN": 0.36, "HSE06": 0.42, "PBEsol": 0.31}, {"member": "AlMe3", "note": "3d5/2 of surface Ge bonded to 3 Ge, and to C and Al of the species; its sort is unchecked against measurements", "r²SCAN": 0.47, "HSE06": 0.51, "PBEsol": 0.41}, {"member": "AlMe2(OiPr)", "note": "3d5/2 of surface Ge bonded to 3 Ge, and to O of the species; its sort is unchecked against measurements", "r²SCAN": 0.37, "HSE06": 0.4, "PBEsol": 0.33}, {"member": "AlEt3", "note": "3d5/2 of surface Ge bonded to 3 Ge, and to Al of the species; its sort is unchecked against measurements", "r²SCAN": -0.39, "HSE06": -0.36, "PBEsol": -0.36}], "agreement": {"margin": 0.1, "all methods": {"on_each_member's_sign": {"agree": 5, "disagree": 0}, "on_each_pair's_order": {"agree": 4, "disagree": 0, "too_close_to_tell": 6}}, "HSE06 against r²SCAN": {"on_each_member's_sign": {"agree": 5, "disagree": 0}, "on_each_pair's_order": {"agree": 4, "disagree": 0, "too_close_to_tell": 6}, "mean_difference": 0.046, "mean_absolute_difference_as_percent_of_the_mean_size": 11.6, "mean_absolute_difference_in_changes_between_members_as_percent_of_their_mean_size": 6.3}, "PBEsol against r²SCAN": {"on_each_member's_sign": {"agree": 5, "disagree": 0}, "on_each_pair's_order": {"agree": 4, "disagree": 0, "too_close_to_tell": 6}, "mean_difference": -0.034, "mean_absolute_difference_as_percent_of_the_mean_size": 11.6, "mean_absolute_difference_in_changes_between_members_as_percent_of_their_mean_size": 10.9}}}, {"quantity": "C 1s binding energy from the clean face's vacuum level, in eV", "methods_and_checks": ["Plane-wave PAW DFT in VASP 6.6.1, as the difference of total energies with and without a core hole, corrected on a surface for the hole's periodic images. Each functional takes the same structure, which r²SCAN+rVV10 in our DFT code relaxed, mostly from a learned potential's proposal. Each element's binding energies are tied to one measured line, so the functionals' agreement on their size shows little, and it's their changes between members that test them. The runs have a frozen core, and on our test molecules r²SCAN's 2p shifts of Al, Si, P and S were on average 6 to 7% larger than all-electron PySCF's, by up to 0.6 eV, and some metals' were off by as large a share or more. A small shift whose initial- and final-state parts nearly cancel can be off by a larger one. A member with unlike atoms of an element gives the sort that its note names. Unless the quantity names an element, that atom can be of another element from one member to the next, as the one that binds comes first. Outside metals each face has its own zero, its vacuum level, so a change of binding energy between faces includes that of their potentials, and spectra wouldn't show it as it stands. Members can differ in their site and coverage, and their own records have the known errors."], "members": [{"member": "AlMe2Cl", "note": "1s of C in AlMe2Cl, bonded to 3 H and Al; its sort is unchecked against measurements", "r²SCAN": 288.06, "HSE06": 288.05, "PBEsol": 288.14}, {"member": "AlMe3", "note": "1s of C in AlMe3, bonded to 3 H and Al, and to Ge of the surface; its sort is unchecked against measurements", "r²SCAN": 289.32, "HSE06": 289.31, "PBEsol": 289.28}, {"member": "AlMe2(OiPr)", "note": "1s of C in AlMe2(OiPr), bonded to H, O and 2 C; its sort is unchecked against measurements", "r²SCAN": 291.26, "HSE06": 291.29, "PBEsol": 291.2}, {"member": "AlEt3", "note": "1s of C in AlEt3, bonded to 2 H, C and Al; its sort is unchecked against measurements", "r²SCAN": 287.69, "HSE06": 287.66, "PBEsol": 287.79}], "agreement": {"margin": 0.1, "all methods": {"on_each_member's_sign": {"agree": 4, "disagree": 0}, "on_each_pair's_order": {"agree": 6, "disagree": 0}}, "HSE06 against r²SCAN": {"on_each_member's_sign": {"agree": 4, "disagree": 0}, "on_each_pair's_order": {"agree": 6, "disagree": 0}, "mean_difference": -0.005, "mean_absolute_difference_as_percent_of_the_mean_size": 0.0, "mean_absolute_difference_in_changes_between_members_as_percent_of_their_mean_size": 1.5}, "PBEsol against r²SCAN": {"on_each_member's_sign": {"agree": 4, "disagree": 0}, "on_each_pair's_order": {"agree": 6, "disagree": 0}, "mean_difference": 0.02, "mean_absolute_difference_as_percent_of_the_mean_size": 0.0, "mean_absolute_difference_in_changes_between_members_as_percent_of_their_mean_size": 5.0}}}]}